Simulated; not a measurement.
{"formula": "Bi2Se3", "space_group": "R-3m", "property": "relaxed structure and ground state", "method": {"name": "PBE+D3", "program": "dft", "in_general": "The crystal is relaxed with density functional theory in a plane-wave PAW code, using PBE+D3, with spin. That is PBE, a GGA functional, with the D3(BJ) correction for dispersion forces. DFT starts from a learned potential's guess (PET-MAD or PET-OMat) where that lies near the starting structure, and from the starting structure too where the guess goes far. A few collinear magnetic orders are tried wherever a moment survives, and the relaxation keeps the starting symmetry unless such an order lowers it. All this is at 0 K, for perfectly ordered crystals, without zero-point energy, spin–orbit coupling or a Hubbard U.", "caveats": ["Spin–orbit coupling, which is left out, may narrow or close this gap. In our tests on 266 insulators with bismuth, pooled over methods from PBE and r²SCAN to hybrids and G₀W₀, it took 0.45 eV off the gap in the median, and up to 1.7."]}, "values": {"volume_Å3_per_atom": 28.29, "density_g_per_cm3": 7.69, "formation_energy_eV_per_atom": -0.401, "band_gap_eV": 0.18, "least_direct_gap_eV": 0.18, "magnetic_order": "none"}, "structure": {"cell": {"a": 4.142, "c": 28.552}, "sites": [["Bi", "6c", 0, 0, 0.4007], ["Se", "3a", 0, 0, 0], ["Se", "6c", 0, 0, 0.2109]], "relaxed_in": "PBE+D3", "starting_structure": "a measured one from the Crystallography Open Database", "before_relaxation": {"space_group": "R-3m", "cell": {"a": 4.143, "c": 28.636}, "sites": [["Bi", "6c", 0, 0, 0.4008], ["Se", "3a", 0, 0, 0], ["Se", "6c", 0, 0, 0.2117]]}}, "measured": ["Measured at an unlisted temperature: a = 4.143 Å and c = 28.636 Å (Nakajima, Journal of Physics and Chemistry of Solids, 1963; COD 9011965). The relaxed volume is 0.3% smaller. In the measured cell, the relaxed fractional coordinates put every atom within 0.03 Å of its measured place."], "notes_on_the_results": {"notes": ["Relaxed Bi₂Se₃: space group R-3m, 5 atoms in the primitive cell, 28.29 Å³ per atom, 7.69 g/cm³", "Neighbours: Bi has 6 Se (3 at 2.86 and 3 at 3.07 Å) [BiSe₆ octahedron, angles 85 to 93°]. Se1 has 6 Bi at 3.07 Å. Se2 has 3 Bi at 2.86 Å.", "The strongest bonds, judged by their lengths, form layers, and the shortest contact between those is Se–Se at 3.48 Å.", "Formation energy: −0.401 eV per atom, from rhombohedral Bi (space group R-3m) and trigonal Se (space group P3_121).", "Magnetism: no moments survive from a start with parallel spins.", "Band gap (PBE+D3): 0.18 eV, direct, at Γ. Spin–orbit coupling, which is left out, may narrow or close this gap. In our tests on 266 insulators with bismuth, pooled over methods from PBE and r²SCAN to hybrids and G₀W₀, it took 0.45 eV off the gap in the median, and up to 1.7."]}, "run_times": {"this_calculation": ["PBE+D3 single point, 3 runs (5 atoms, 100 k-points): from 2 s (light settings) to 6 s (spin-polarised) on 4 vCPUs (Intel Xeon), summing to 13 s.", "PBE+D3 relaxation, 2 runs (5 atoms): 24 s (121 k-points, 9 steps) and 35 s (338 k-points, 6 steps) on 4 vCPUs (Intel Xeon).", "PBE+D3 single point with band energies, 3 runs (5 atoms, 200 k-points): from 4 s (bands at 3 k-points) to 8 s (bands at 104 k-points) on 4 vCPUs, summing to 17 s.", "s-dftd3, D3 dispersion energies at several volumes (5 atoms): 2 s on 4 vCPUs (AMD EPYC).", "Together these used 6.1 vCPU-minutes."]}}